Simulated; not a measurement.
{"formula": "ZrMo3", "space_group": "P4/mmm", "property": "relaxed structure and formation energy", "method": {"name": "r²SCAN", "program": "dft", "known_error": "On alloys and other crystals with few anions or none in our tests, it missed measured formation enthalpies by 0.05 eV per atom and volumes by 1.5% on average. Its competing phases and elements may have used any of our builds. Put on one zero, their energies agreed within 0.13 meV per atom in nine of ten, but about one magnetic run in fifty ended in another state."}, "notes": ["A learned potential took the relaxation's first steps, and DFT finished it. No distortion of lower symmetry was looked for, except any that an order of spins or orbitals brings, so the crystal may be unstable against one.", "The hull is built from a list of measured and predicted phases of these elements, in the same method. Most of those were relaxed by a learned potential and then loosely by DFT, which in a few left the potential's cell as it was.", "In our tests the cohesive energies of 22 transition metals missed by 0.4 eV per atom on average, and a compound carries its elements' errors in proportion.", "The states at the Fermi level are averaged over about 0.1 eV.", "A label such as Mo1 counts that element's sites, in the structure's order.", "The formation energy is relative to ω-Zr (lower in r²SCAN than its usual form) and bcc Mo."], "values": {"formation_energy_eV_per_atom": 0.006, "energy_above_hull_meV_per_atom": 103, "cohesive_energy_eV_per_atom": 5.64, "band_gap_eV": 0.0, "states_at_fermi_level_per_eV_per_atom": 0.72, "unenhanced_sommerfeld_coefficient_mJ_per_K2_per_mol_of_atoms": 1.69, "density_g_per_cm3": 9.26, "volume_Å3_per_atom": 16.99, "magnetic_order": "none", "dimensions_of_bonding": 3, "is_polar": false, "nearest_neighbours_Å": {"Mo–Mo": 2.74, "Zr–Mo": 2.87}, "neighbours": {"Zr": "10 Mo (8 at 2.87 and 2 at 3.29 Å) and 4 Zr at 3.21 Å", "Mo1": "12 Mo (8 at 2.74 and 4 at 3.21 Å) and 2 Zr at 3.29 Å", "Mo2": "9 Mo (4 at 2.74, 1 at 3.06 and 4 at 3.21 Å) and 4 Zr at 2.87 Å"}, "lowest_mixture_of_other_formulas": [{"formula": "ZrMo2", "space_group": "Fd-3m", "share_of_atoms": 0.75, "formation_energy_eV_per_atom": -0.13, "structure_is_from": "the Materials Project"}, {"formula": "Mo", "share_of_atoms": 0.25}], "energy_above_that_mixture_meV_per_atom": 103}, "structure": {"cell": {"a": 3.215, "c": 6.574}, "sites": [["Zr", "1a", 0, 0, 0], ["Mo", "1b", 0, 0, 0.5], ["Mo", "2h", 0.5, 0.5, 0.2676]], "relaxed_in": "r²SCAN", "before_relaxation": {"source": "a calculated one from the Alexandria database", "space_group": "P4/mmm", "cell": {"a": 3.232, "c": 6.57}, "sites": [["Zr", "1a", 0, 0, 0], ["Mo", "1b", 0, 0, 0.5], ["Mo", "2h", 0.5, 0.5, 0.2665]]}}, "notes_on_the_results": {"notes": ["Another structure of this formula, one built by analogy with a form of TiMo₃, in space group Immm, lies 3 meV per atom below the crystal, which counts as a tie, and has nearly the same volume.", "No lower state came from starting with parallel or opposed spins."]}, "run_times": {"relaxation_and_ground_state": ["The learned potential PET-MAD, first guess at the structure, which DFT may not use (4 atoms): 12 s on 4 vCPUs (AMD EPYC).", "r²SCAN single point, 11 runs: from 4 s (4 atoms, 128 k-points, spin-polarised) to 11 s (4 atoms, 486 k-points, spin-polarised, light settings) on 4 vCPUs, summing to 82 s.", "r²SCAN relaxation (4 atoms, 512 k-points, 6 steps): 8 s on 4 vCPUs (AMD EPYC).", "r²SCAN relaxation (4 atoms, 3,150 k-points, 6 steps): 12 s on 16 vCPUs (AMD EPYC).", "r²SCAN single point with band energies (4 atoms, 648 k-points, bands at 277 k-points): 6 s on 4 vCPUs (AMD EPYC).", "Together these used 10 vCPU-minutes."]}}